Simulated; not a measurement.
{"subject": "A step of wet etching: the Si–O bond of Si(OSiH₃)₂F–OSiH₃, attacked in water by water, helped by NH₃, with 3 further water molecules", "context": "The cluster is a free molecule that stands for one site of SiO₂, with no lattice to hold it. The etchant is met in ammonia and the SC-1 clean. Clusters and etchants are crossed systematically, so this needn't be a workable etch, and one step's rate isn't a film's etch rate.", "cluster_smiles": "F[Si:1](O[SiH3])(O[SiH3])[O:2][SiH3]", "etchant_smiles": "[OH2:3].N", "numbered_atoms": "1 is the centre, 2 leaves it, and 3 or an atom like it attacks. Protons on N, O, S and halogens are free to move, so the names are of the starting forms.", "total_charge": 0, "method": {"search": "A learned potential (OrbMol-v2), with a correction for the solvent that we fitted to DFT, searched at random for the complexes, intermediates and saddles, with protons passing directly or by way of the other molecules. It kept only paths on which the named etchant breaks the named bond, though a water may bind the centre too, and which leave the cluster's other bonds whole. So an attack by another of the molecules, on another bond or on a capping group may be faster. Most of that search ran on a quicker network that we taught to copy the potential, which then refined the lowest. All structures are closed shells, so no path by way of radicals, or of the solid's own electrons and holes, was searched.", "structures_and_vibrations": "B3LYP-D4 in PySCF, in a C-PCM continuum of water with SMD's radii (but at least 2 Å for metals), then converged the lowest candidates, followed each saddle downhill to both its ends by relaxations in short steps, and gave the vibrations, by differences of its forces. Its basis is def2-SVP on H to F, and def2-TZVP on heavier atoms without the main groups' f functions, with diffuse functions on N, chalcogens and halogens. Every structure, vibration and energy here is from DFT or beyond. ", "energies": "Final energies are single points by PySCF, in the def2-TZVPD basis with density fitting, in SMD's continuum of water at 25 °C, with SMD18's radii for Br and I and at least 2 Å for each metal. Elements past Kr have def2's scalar-relativistic core potentials, and there is no other relativity, no spin–orbit coupling and no counterpoise correction. The second continuum is C-PCM, with 1.2 times the van der Waals radii (1.32 Å for H, and at least 2.4 Å for metals) and no surface tensions. The values in a vacuum are on the same structures. There most ions with two or more negative charges don't bind their last electrons, which only the basis holds in. CCSD(T) is a composite estimate of its basis limit in a vacuum, with ωB97M-V's solvation energy added: Hartree–Fock in quadruple zeta, MP2's correlation extrapolated from triple and quadruple zeta (both by PySCF), and Psi4's DLPNO-CCSD(T) less its local MP2 in triple zeta, with its normal cut-offs, but for a tight one on pairs and looser ones on triples. The bases are jun-cc-pV(n+d)Z for H, B to F and Al to Cl, cc-pwCVnZ for the d block, and aug-cc-pwCVnZ less its highest diffuse shell for the heavier p block, with core potentials from Cu on. The d block's outer cores and the heavier p block's d shells are correlated, and other cores are frozen. On 14 small reactions of ours, the local approximation was 0.014 eV (0.6% of their mean size) from canonical CCSD(T) on average, and at most 0.04 eV (3%), and bound every complex a little too weakly.", "charges_and_bond_orders": "Charges, Wiberg's bond orders (both in intrinsic atomic orbitals) and frontier levels are ωB97M-V's in SMD. Atoms are numbered by their lines in that point's own structure, and angles are in degrees.", "free_energies": "A free energy adds to each method's energy the zero-point and thermal terms of a rigid rotor and harmonic oscillator, with Grimme's free-rotor entropy for soft modes, at 1 mol/L. Each state is the lowest arrangement that was found for it, with no symmetry number or entropy of conformers, so values are for one bond. Changes of conformer and of hydrogen bonds, the moves of protons away from an intermediate's centre or within the reactants' and products' complexes, and a metal's uptake of water are all taken to be fast.", "barriers_and_rates": "The barrier is the largest rise in free energy along the path, from the separate reactants, their complex, or any intermediate that is reached before that rise's top. B3LYP-D4, with estimated thermal terms, judges which minima off the path are so reached. But where such a minimum seemed deep enough to raise the barrier, and its way in lay within about 30 kJ/mol of that top, ωB97M-V at 25 °C settles it for all methods. Every method's barrier is along the path that is lowest by ωB97M-V, which needn't be its own lowest. Rates are Eyring's, with no tunnelling or recrossing. The continuum is that of pure water at 25 °C at every temperature, which is a rough stand-in for a hot or concentrated bath, and its own entropy is counted in the energy. Bringing molecules together costs a gas's entropy here, so a barrier from the separate reactants probably grows too fast with temperature, by roughly 15 kJ/mol in 100 K, and these rates give no reliable activation energy."}, "known_errors": "These calculations missed their check against measurements, in every method. On 31 measured rates of molecules in water, ωB97M-V's barriers are 13 kJ/mol (17%) off on average, which is over a hundredfold in rate. It orders 49 of 53 clearly different pairs of molecules' rates rightly, but its differences are about as far off as the measured ones are large. Against 19 etch rates of Si, Ge and their compounds, each taken as one site's barrier, it's 27 kJ/mol (30%) off, and orders only 16 of 21 clear pairs rightly, so it doesn't predict selectivities. Its 22 activation energies are 30 kJ/mol (51%) too low on average. No molecule tested an oxidation, fluoride's attack on Si, or any bond of Si or Ge but Si–O, and nothing tested HfO₂, ZrO₂, a low-k film or any III–V compound but AlN. For Si–O bonds, ωB97M-V's barriers are 13 kJ/mol (19%) too high on average for four methylsiloxanes with H₃O⁺ and OH⁻, but 30 (30%) too low against six etch rates of silica. Water's own path also runs in such a bath, so a barrier above water's doesn't mean that this etchant slows the step. In our own tests, three new searches in place of the one, with an earlier and less thorough way of following them up, moved 102 barriers by 4 kJ/mol (6%) on average, 13 of them by over 10, and by at most 26. Converging and vibrating the structures again in a triple-zeta basis on every atom moved 21 smaller cases' barriers by 1.2 kJ/mol (1.4%) on average, and by at most 4. The forces leave out the grid's response. Adding it, on a finer grid, moved 34 structures' free energies by 0.3 kJ/mol on average (0.4% of a typical barrier), and by at most 3.", "separate_reactants": {"about": "The zero of every level is the cluster alone at 1 mol/L, and the etchant together with its waters at 1 mol/L, each in the continuum.", "cluster": {"centre": "Si2", "centre's_charge": 2.02, "centre's_neighbours": [{"atoms": "Si2–O7", "group": "O(Si), which leaves", "length_ang": 1.605, "bond_order": 0.75, "charge": -1.02, "hydrogen_bonds_accepted": 0}, {"atoms": "Si2–F1", "group": "F", "length_ang": 1.605, "bond_order": 0.63, "charge": -0.58, "hydrogen_bonds_accepted": 0, "angle_from_the_leaving_atom": 107}, {"atoms": "Si2–O3", "group": "O(Si)", "length_ang": 1.606, "bond_order": 0.75, "charge": -1.02, "hydrogen_bonds_accepted": 0, "angle_from_the_leaving_atom": 112}, {"atoms": "Si2–O5", "group": "O(Si)", "length_ang": 1.606, "bond_order": 0.75, "charge": -1.02, "hydrogen_bonds_accepted": 0, "angle_from_the_leaving_atom": 112}], "highest_filled_eV": -11.24, "lowest_empty_eV": 0.705}, "etchant_with_its_waters": {"molecules": "NH₃ + 4 H₂O", "highest_filled_eV": -10.638, "imaginary_modes_counted_as_real_per_cm": ["34i"]}}, "mechanism": "associative: the centre takes a new group, and the bond breaks afterwards", "lowest_path_found": [{"point": "the reactants' complex", "molecules": "Si₄H₉O₃F + NH₃ + 4 H₂O", "free_energy_at_25_C_kJ_per_mol": {"ωB97M-V": 29.0, "PBE0-D3(BJ)": 30.9, "r²SCAN-D4": 27.3, "LC-ωPBE-D3(BJ)": 29.9, "ωB97M-V in C-PCM": 34.3}, "energy_without_thermal_terms_by_ωB97M-V_kJ_per_mol": -40.3, "centre": "Si2", "centre's_charge": 2.0, "centre's_neighbours": [{"atoms": "Si2–O7", "group": "O(Si), which leaves", "length_ang": 1.605, "bond_order": 0.75, "charge": -1.01, "hydrogen_bonds_accepted": 0}, {"atoms": "Si2–F1", "group": "F", "length_ang": 1.612, "bond_order": 0.62, "charge": -0.58, "hydrogen_bonds_accepted": 0, "angle_from_the_leaving_atom": 106}, {"atoms": "Si2–O3", "group": "O(Si)", "length_ang": 1.609, "bond_order": 0.75, "charge": -1.01, "hydrogen_bonds_accepted": 0, "angle_from_the_leaving_atom": 112}, {"atoms": "Si2–O5", "group": "O(Si)", "length_ang": 1.605, "bond_order": 0.76, "charge": -1.01, "hydrogen_bonds_accepted": 0, "angle_from_the_leaving_atom": 113}]}, {"point": "saddle 1", "what": "Between the two ends of its descents, Si2–O13 forms and H28 moves from O13 to N10.", "unstable_mode_per_cm": "138i", "that_mode_mostly_changes": ["Si2–O13"], "free_energy_at_25_C_kJ_per_mol": {"PBE0-D3(BJ)": 61.1, "r²SCAN-D4": 55.0, "LC-ωPBE-D3(BJ)": 59.7, "ωB97M-V in C-PCM": 56.3}, "energy_without_thermal_terms_by_ωB97M-V_kJ_per_mol": -18.1, "centre": "Si2", "centre's_charge": 1.95, "centre's_neighbours": [{"atoms": "Si2–O7", "group": "O(Si), which leaves", "length_ang": 1.635, "bond_order": 0.7, "charge": -1.0, "hydrogen_bonds_accepted": 1}, {"atoms": "Si2–F1", "group": "F", "length_ang": 1.647, "bond_order": 0.57, "charge": -0.61, "hydrogen_bonds_accepted": 0, "angle_from_the_leaving_atom": 99}, {"atoms": "Si2–O3", "group": "O(Si)", "length_ang": 1.617, "bond_order": 0.74, "charge": -1.01, "hydrogen_bonds_accepted": 0, "angle_from_the_leaving_atom": 115}, {"atoms": "Si2–O5", "group": "O(Si)", "length_ang": 1.617, "bond_order": 0.75, "charge": -1.01, "hydrogen_bonds_accepted": 0, "angle_from_the_leaving_atom": 117}, {"atoms": "Si2–O13", "group": "OH₂", "length_ang": 2.387, "bond_order": 0.18, "charge": -0.77, "hydrogen_bonds_accepted": 0, "angle_from_the_leaving_atom": 82}]}, {"point": "intermediate 1", "what": "an adduct", "molecules": "Si₄H₁₀O₄F⁻ + NH₄⁺ + 3 H₂O", "free_energy_at_25_C_kJ_per_mol": {"ωB97M-V": 8.8, "PBE0-D3(BJ)": 11.8, "r²SCAN-D4": 3.0, "LC-ωPBE-D3(BJ)": 8.4, "ωB97M-V in C-PCM": 16.0}, "energy_without_thermal_terms_by_ωB97M-V_kJ_per_mol": -78.0, "centre": "Si2", "centre's_charge": 1.88, "centre's_neighbours": [{"atoms": "Si2–O7", "group": "O(Si), which leaves", "length_ang": 1.765, "bond_order": 0.53, "charge": -1.02, "hydrogen_bonds_accepted": 1}, {"atoms": "Si2–F1", "group": "F", "length_ang": 1.753, "bond_order": 0.46, "charge": -0.64, "hydrogen_bonds_accepted": 0, "angle_from_the_leaving_atom": 180}, {"atoms": "Si2–O3", "group": "O(Si)", "length_ang": 1.673, "bond_order": 0.66, "charge": -1.01, "hydrogen_bonds_accepted": 0, "angle_from_the_leaving_atom": 91}, {"atoms": "Si2–O5", "group": "O(Si)", "length_ang": 1.673, "bond_order": 0.66, "charge": -1.02, "hydrogen_bonds_accepted": 0, "angle_from_the_leaving_atom": 90}, {"atoms": "Si2–O11", "group": "OH", "length_ang": 1.676, "bond_order": 0.69, "charge": -0.89, "hydrogen_bonds_accepted": 1, "angle_from_the_leaving_atom": 93}]}, {"point": "saddle 2", "what": "Between the two ends of its descents, H30 moves from O12 to O3 and H31 moves from N10 to O12.", "unstable_mode_per_cm": "570i", "that_mode_mostly_changes": ["N10–H31", "O12–H30", "O3–H30", "O12–H31"], "free_energy_at_25_C_kJ_per_mol": {"ωB97M-V": 52.0, "PBE0-D3(BJ)": 47.8, "r²SCAN-D4": 37.5, "LC-ωPBE-D3(BJ)": 47.3, "ωB97M-V in C-PCM": 58.6}, "energy_without_thermal_terms_by_ωB97M-V_kJ_per_mol": -14.8, "note": "By ωB97M-V, with the thermal terms, it lies under a neighbouring minimum, and so is no barrier from that side.", "centre": "Si2", "centre's_charge": 1.9, "centre's_neighbours": [{"atoms": "Si2–O7", "group": "O(Si), which leaves", "length_ang": 1.657, "bond_order": 0.68, "charge": -1.02, "hydrogen_bonds_accepted": 0}, {"atoms": "Si2–F1", "group": "F", "length_ang": 1.711, "bond_order": 0.49, "charge": -0.62, "hydrogen_bonds_accepted": 0, "angle_from_the_leaving_atom": 93}, {"atoms": "Si2–O3", "group": "OH(Si)", "length_ang": 1.877, "bond_order": 0.41, "charge": -0.88, "hydrogen_bonds_accepted": 0, "angle_from_the_leaving_atom": 88}, {"atoms": "Si2–O5", "group": "O(Si)", "length_ang": 1.659, "bond_order": 0.67, "charge": -1.0, "hydrogen_bonds_accepted": 0, "angle_from_the_leaving_atom": 120}, {"atoms": "Si2–O11", "group": "OH", "length_ang": 1.657, "bond_order": 0.73, "charge": -0.89, "hydrogen_bonds_accepted": 1, "angle_from_the_leaving_atom": 118}], "other_changing_bonds": [{"atoms": "O3–H30", "length_ang": 1.126, "bond_order": 0.49}, {"atoms": "N10–H31", "length_ang": 1.42, "bond_order": 0.33}, {"atoms": "O12–H30", "length_ang": 1.306, "bond_order": 0.34}, {"atoms": "O12–H31", "length_ang": 1.118, "bond_order": 0.53}]}, {"point": "intermediate 2", "what": "an adduct", "molecules": "Si₄H₁₁O₄F + NH₃ + 3 H₂O", "free_energy_at_25_C_kJ_per_mol": {"ωB97M-V": 55.5, "PBE0-D3(BJ)": 56.7, "r²SCAN-D4": 49.4, "LC-ωPBE-D3(BJ)": 55.1, "ωB97M-V in C-PCM": 61.5}, "energy_without_thermal_terms_by_ωB97M-V_kJ_per_mol": -19.4, "note": "It's the same molecule as intermediate 3, but for its conformer and any protons away from the centre, with a like group named as the one that leaves. So no saddle need be crossed between them.", "centre": "Si2", "centre's_charge": 1.91, "centre's_neighbours": [{"atoms": "Si2–O7", "group": "O(Si), which leaves", "length_ang": 1.65, "bond_order": 0.69, "charge": -1.02, "hydrogen_bonds_accepted": 0}, {"atoms": "Si2–F1", "group": "F", "length_ang": 1.696, "bond_order": 0.51, "charge": -0.62, "hydrogen_bonds_accepted": 0, "angle_from_the_leaving_atom": 94}, {"atoms": "Si2–O3", "group": "OH(Si)", "length_ang": 1.936, "bond_order": 0.36, "charge": -0.85, "hydrogen_bonds_accepted": 0, "angle_from_the_leaving_atom": 87}, {"atoms": "Si2–O5", "group": "O(Si)", "length_ang": 1.653, "bond_order": 0.67, "charge": -1.01, "hydrogen_bonds_accepted": 0, "angle_from_the_leaving_atom": 120}, {"atoms": "Si2–O11", "group": "OH", "length_ang": 1.649, "bond_order": 0.74, "charge": -0.89, "hydrogen_bonds_accepted": 1, "angle_from_the_leaving_atom": 118}]}, {"point": "intermediate 3", "what": "an adduct", "molecules": "Si₄H₁₁O₄F + NH₃ + 3 H₂O", "free_energy_at_25_C_kJ_per_mol": {"ωB97M-V": 54.8, "PBE0-D3(BJ)": 56.2, "r²SCAN-D4": 48.3, "LC-ωPBE-D3(BJ)": 54.0, "ωB97M-V in C-PCM": 60.1}, "energy_without_thermal_terms_by_ωB97M-V_kJ_per_mol": -22.4, "note": "It's the same molecule as intermediate 2, but for its conformer and any protons away from the centre, with a like group named as the one that leaves. So no saddle need be crossed between them.", "centre": "Si2", "centre's_charge": 1.91, "centre's_neighbours": [{"atoms": "Si2–O7", "group": "OH(Si), which leaves", "length_ang": 1.953, "bond_order": 0.35, "charge": -0.85, "hydrogen_bonds_accepted": 0}, {"atoms": "Si2–F1", "group": "F", "length_ang": 1.699, "bond_order": 0.51, "charge": -0.62, "hydrogen_bonds_accepted": 0, "angle_from_the_leaving_atom": 176}, {"atoms": "Si2–O3", "group": "O(Si)", "length_ang": 1.651, "bond_order": 0.69, "charge": -1.02, "hydrogen_bonds_accepted": 0, "angle_from_the_leaving_atom": 86}, {"atoms": "Si2–O5", "group": "O(Si)", "length_ang": 1.654, "bond_order": 0.67, "charge": -1.01, "hydrogen_bonds_accepted": 0, "angle_from_the_leaving_atom": 83}, {"atoms": "Si2–O12", "group": "OH", "length_ang": 1.641, "bond_order": 0.76, "charge": -0.91, "hydrogen_bonds_accepted": 1, "angle_from_the_leaving_atom": 90}]}, {"point": "saddle 3", "what": "Between the two ends of its descents, Si2–O7 breaks and H31 moves from O12 to N10.", "unstable_mode_per_cm": "123i", "that_mode_mostly_changes": ["Si2–O7"], "free_energy_at_25_C_kJ_per_mol": {"ωB97M-V": 51.8, "PBE0-D3(BJ)": 53.3, "r²SCAN-D4": 45.9, "LC-ωPBE-D3(BJ)": 52.7, "ωB97M-V in C-PCM": 56.2}, "energy_without_thermal_terms_by_ωB97M-V_kJ_per_mol": -16.8, "note": "By ωB97M-V, with the thermal terms, it lies under a neighbouring minimum, and so is no barrier from that side.", "centre": "Si2", "centre's_charge": 1.93, "centre's_neighbours": [{"atoms": "Si2–O7", "group": "OH(Si), which leaves", "length_ang": 2.29, "bond_order": 0.19, "charge": -0.87, "hydrogen_bonds_accepted": 0}, {"atoms": "Si2–F1", "group": "F", "length_ang": 1.66, "bond_order": 0.55, "charge": -0.61, "hydrogen_bonds_accepted": 0, "angle_from_the_leaving_atom": 177}, {"atoms": "Si2–O3", "group": "O(Si)", "length_ang": 1.63, "bond_order": 0.71, "charge": -1.01, "hydrogen_bonds_accepted": 0, "angle_from_the_leaving_atom": 81}, {"atoms": "Si2–O5", "group": "O(Si)", "length_ang": 1.632, "bond_order": 0.7, "charge": -1.01, "hydrogen_bonds_accepted": 0, "angle_from_the_leaving_atom": 79}, {"atoms": "Si2–O12", "group": "OH", "length_ang": 1.619, "bond_order": 0.8, "charge": -0.91, "hydrogen_bonds_accepted": 1, "angle_from_the_leaving_atom": 85}], "other_changing_bonds": [{"atoms": "N10–H31", "length_ang": 1.587, "bond_order": 0.22}, {"atoms": "O12–H31", "length_ang": 1.04, "bond_order": 0.62}]}, {"point": "the products' complex", "molecules": "Si₃H₆O₃F⁻ + SiH₄O + NH₄⁺ + 3 H₂O", "free_energy_at_25_C_kJ_per_mol": {"ωB97M-V": 15.1, "PBE0-D3(BJ)": 5.1, "r²SCAN-D4": 3.8, "LC-ωPBE-D3(BJ)": 10.4, "ωB97M-V in C-PCM": 21.3}, "energy_without_thermal_terms_by_ωB97M-V_kJ_per_mol": -57.5, "centre": "Si2", "centre's_charge": 1.95, "centre's_neighbours": [{"atoms": "Si2–O7", "group": "OH(Si), which leaves", "length_ang": 3.551, "bond_order": 0, "charge": -0.93, "hydrogen_bonds_accepted": 1}, {"atoms": "Si2–F1", "group": "F", "length_ang": 1.621, "bond_order": 0.61, "charge": -0.59, "hydrogen_bonds_accepted": 0}, {"atoms": "Si2–O3", "group": "O(Si)", "length_ang": 1.63, "bond_order": 0.71, "charge": -1.02, "hydrogen_bonds_accepted": 0}, {"atoms": "Si2–O5", "group": "O(Si)", "length_ang": 1.628, "bond_order": 0.71, "charge": -1.02, "hydrogen_bonds_accepted": 0}, {"atoms": "Si2–O9", "group": "O", "length_ang": 1.579, "bond_order": 0.93, "charge": -1.03, "hydrogen_bonds_accepted": 3}]}], "barrier": {"at_25_C_kJ_per_mol": {"ωB97M-V": 54.8, "PBE0-D3(BJ)": 61.1, "ωB97M-V in C-PCM": 60.1}, "range_over_the_methods_kJ_per_mol": 6.3, "that_range_as_percent_of_ωB97M-V's_barrier": 11, "by_ωB97M-V_it_runs": "from the separate reactants to intermediate 3", "its_parts_by_ωB97M-V_kJ_per_mol": {"energy_in_a_vacuum": -26.4, "the_continuum": 3.9, "zero_point_energy": 12.0, "thermal_enthalpy": -4.7, "minus_T_times_entropy": 69.9}, "the_same_rise_by_the_structures'_B3LYP-D4_kJ_per_mol": 61.2}, "rates": [{"celsius": 25, "barrier_by_ωB97M-V_kJ_per_mol": 54.8, "log10_of_the_rate_per_second_with_1_mol_per_L_of_etchant": {"ωB97M-V": 3.2, "PBE0-D3(BJ)": 2.1, "r²SCAN-D4": 3.2, "LC-ωPBE-D3(BJ)": 2.3, "ωB97M-V in C-PCM": 2.3}, "log10_of_the_dilute_rate_constant_from_the_separate_reactants_by_ωB97M-V_L_per_mol_s": 3.2}, {"celsius": 80, "barrier_by_ωB97M-V_kJ_per_mol": 67.0, "log10_of_the_rate_per_second_with_1_mol_per_L_of_etchant": {"ωB97M-V": 3.0, "PBE0-D3(BJ)": 2.1, "r²SCAN-D4": 3.0, "LC-ωPBE-D3(BJ)": 2.3, "ωB97M-V in C-PCM": 2.2}}], "another_path": {"mechanism": "associative: the centre takes a new group, and the bond breaks afterwards", "points": ["the reactants' complex", "saddle 1", "intermediate 1", {"point": "saddle 4", "what": "Between the two ends of its descents, Si2–O7 breaks.", "unstable_mode_per_cm": "163i", "that_mode_mostly_changes": ["Si2–O7"], "free_energy_at_25_C_kJ_per_mol": {"ωB97M-V": 55.7, "PBE0-D3(BJ)": 53.3, "r²SCAN-D4": 45.5, "LC-ωPBE-D3(BJ)": 54.8, "ωB97M-V in C-PCM": 60.9}, "energy_without_thermal_terms_by_ωB97M-V_kJ_per_mol": -24.6, "centre": "Si2", "centre's_charge": 1.95, "centre's_neighbours": [{"atoms": "Si2–O7", "group": "O(Si), which leaves", "length_ang": 2.409, "bond_order": 0.18, "charge": -1.03, "hydrogen_bonds_accepted": 2}, {"atoms": "Si2–F1", "group": "F", "length_ang": 1.651, "bond_order": 0.56, "charge": -0.61, "hydrogen_bonds_accepted": 0, "angle_from_the_leaving_atom": 179}, {"atoms": "Si2–O3", "group": "O(Si)", "length_ang": 1.627, "bond_order": 0.72, "charge": -1.01, "hydrogen_bonds_accepted": 0, "angle_from_the_leaving_atom": 82}, {"atoms": "Si2–O5", "group": "O(Si)", "length_ang": 1.627, "bond_order": 0.71, "charge": -1.01, "hydrogen_bonds_accepted": 0, "angle_from_the_leaving_atom": 81}, {"atoms": "Si2–O9", "group": "OH", "length_ang": 1.629, "bond_order": 0.77, "charge": -0.89, "hydrogen_bonds_accepted": 1, "angle_from_the_leaving_atom": 82}]}, "the products' complex"], "barrier_at_25_C_kJ_per_mol": {"ωB97M-V": 55.7, "PBE0-D3(BJ)": 61.1, "r²SCAN-D4": 55.0, "LC-ωPBE-D3(BJ)": 59.7, "ωB97M-V in C-PCM": 60.9}}, "net_reaction": {"about": "That bond's reaction with the neutral reagent, between separate molecules in the continuum with no explicit water, each at 1 mol/L but for water, which is pure. Against eight measured equilibria, ωB97M-V's net reactions are 28 kJ/mol (109%) too favourable for the four in which HF replaces a borate's OH, and 6 (47%) off on average for the rest.", "smiles": "F[Si](O[SiH3])(O[SiH3])O[SiH3] + O >> O[SiH3] + O[Si](F)(O[SiH3])O[SiH3]", "free_energy_at_25_C_kJ_per_mol": {"ωB97M-V": 5.2, "PBE0-D3(BJ)": 6.0, "r²SCAN-D4": 4.6, "LC-ωPBE-D3(BJ)": 7.8, "CCSD(T)": 7.5, "ωB97M-V in C-PCM": 6.1}, "energy_without_thermal_terms_by_ωB97M-V_kJ_per_mol": 18.9}, "other_saddles_or_held_points": {"about": "These are the structures' own B3LYP-D4 energies, with no thermal terms, above the reactants' complex. None is on the paths above.", "list": [{"between": ["the reactants' complex", "an adduct"], "is_a_saddle": true, "energy_kJ_per_mol": 16.8, "changing_bonds_ang": ["Si–O 2.25"]}, {"between": ["intermediate 1", "an adduct"], "is_a_saddle": true, "energy_kJ_per_mol": 23.8, "changing_bonds_ang": ["N–H 2.61"]}]}, "starts_in_the_search": 9718, "series": ["Si–OSiH₃, with F or OSiH₃ on the centre, in which what changes is the number of OSiH₃ groups on the centre", "Si(OSiH₃)₂R–OSiH₃, in which what changes is the group R on the centre", "Si(OSiH₃)₂F–OSiH₃ with each etchant"], "structures_ang": {"the separate cluster": ["F -1.086 2.367 -0.563", "Si -0.433 0.937 -0.238", "O 0.934 1.213 0.558", "Si 2.558 0.988 0.772", "O -1.490 0.125 0.658", "Si -1.911 -0.629 2.069", "O -0.168 0.209 -1.644", "Si -0.313 -1.086 -2.662", "H 3.202 2.317 0.859", "H 2.765 0.236 2.030", "H 3.104 0.226 -0.376", "H -2.403 -1.984 1.737", "H -2.980 0.158 2.723", "H -0.724 -0.715 2.952", "H 1.004 -1.755 -2.765", "H -0.735 -0.583 -3.988", "H -1.322 -2.026 -2.122"], "the reactants' complex": ["F 1.000 -1.235 3.132", "Si 0.115 -0.801 1.857", "O -0.416 0.682 2.182", "Si -1.694 1.733 2.192", "O -1.063 -1.887 1.767", "Si -2.302 -2.639 0.977", "O 1.101 -0.821 0.590", "Si 2.515 -1.184 -0.176", "O -0.546 -1.612 -2.573", "N 1.796 2.611 0.571", "O -1.599 0.032 -0.657", "O 0.041 2.008 -1.469", "O 1.119 0.370 -3.491", "H -2.968 0.987 2.096", "H -1.641 2.470 3.476", "H -1.564 2.686 1.070", "H -1.851 -3.110 -0.350", "H -2.688 -3.802 1.810", "H -3.458 -1.726 0.842", "H 2.976 0.014 -0.907", "H 2.273 -2.296 -1.123", "H 3.529 -1.587 0.827", "H -0.136 -2.376 -2.142", "H -0.970 -1.097 -1.841", "H 1.506 2.098 1.406", "H 1.816 3.601 0.824", "H 2.762 2.338 0.377", "H -1.035 0.810 -0.923", "H -2.510 0.300 -0.844", "H 0.532 1.513 -2.161", "H 0.708 2.223 -0.750", "H 2.049 0.117 -3.394", "H 0.602 -0.421 -3.197"], "saddle 1": ["F 0.072 1.905 2.719", "Si 0.440 1.257 1.250", "O -0.608 2.060 0.317", "Si -2.031 2.894 0.351", "O 2.009 1.646 1.206", "Si 3.353 1.624 0.243", "O 0.058 -0.306 1.542", "Si 0.613 -1.569 2.465", "O -1.073 -3.094 -1.225", "N -1.244 0.317 -2.456", "O 1.537 -2.345 -0.792", "O -2.342 -1.094 0.181", "O 1.001 0.373 -0.895", "H -1.793 4.272 0.841", "H -2.999 2.209 1.240", "H -2.557 2.937 -1.031", "H 4.430 2.237 1.057", "H 3.747 0.241 -0.104", "H 3.154 2.437 -0.977", "H 2.085 -1.664 2.351", "H -0.039 -2.798 1.968", "H 0.241 -1.339 3.882", "H 0.619 -2.665 -0.983", "H -1.310 -2.989 -2.159", "H -1.581 1.224 -2.784", "H -1.190 -0.293 -3.275", "H -1.964 -0.068 -1.841", "H 0.186 0.384 -1.489", "H 2.066 -2.640 -1.548", "H -1.574 -0.765 0.690", "H -1.589 -2.398 -0.750", "H -2.966 -1.414 0.850", "H 1.251 -0.578 -0.842"], "intermediate 1": ["F 1.409 2.080 0.414", "Si 0.924 0.397 0.480", "O 2.292 0.058 1.382", "Si 3.541 0.956 1.959", "O 0.971 0.329 -1.192", "Si 1.270 1.437 -2.365", "O 0.445 -1.301 0.539", "Si 0.995 -2.516 1.487", "O -2.057 2.523 -0.323", "N -1.230 -1.730 -1.604", "O -0.491 0.908 1.218", "O -2.679 -0.784 1.522", "O -3.230 0.181 -1.028", "H 3.081 2.014 2.891", "H 4.427 0.026 2.704", "H 4.328 1.577 0.864", "H 1.093 0.740 -3.665", "H 0.317 2.575 -2.317", "H 2.657 1.962 -2.298", "H 2.380 -2.933 1.150", "H 0.938 -2.180 2.933", "H 0.102 -3.683 1.251", "H -1.424 2.037 0.264", "H -1.506 2.916 -1.017", "H -1.639 -2.670 -1.611", "H -0.723 -1.577 -2.481", "H -1.990 -1.021 -1.508", "H -0.565 -1.628 -0.793", "H -1.153 0.200 1.389", "H -3.011 -0.539 0.628", "H -2.505 -1.736 1.470", "H -2.877 1.098 -0.880", "H -4.090 0.283 -1.462"], "saddle 2": ["F -2.116 -0.728 -1.248", "Si -0.568 -0.743 -0.519", "O 1.147 -0.829 0.239", "Si 2.130 -2.187 0.244", "O -0.268 -2.291 -1.037", "Si -1.066 -3.439 -1.909", "O -0.047 0.546 -1.420", "Si -0.749 1.497 -2.567", "O 0.234 -0.181 3.271", "N 0.409 3.162 0.854", "O -1.243 -0.448 0.965", "O 1.845 1.158 1.449", "O -2.461 2.046 1.078", "H 1.486 -3.321 0.937", "H 3.326 -1.765 1.015", "H 2.549 -2.563 -1.122", "H -2.330 -3.833 -1.241", "H -1.361 -2.956 -3.279", "H -0.168 -4.615 -1.987", "H -1.120 0.708 -3.767", "H -1.953 2.186 -2.041", "H 0.256 2.517 -2.951", "H 0.641 -1.000 3.591", "H -2.096 1.132 1.036", "H -0.581 2.882 0.890", "H 0.533 3.939 1.508", "H 0.596 3.528 -0.083", "H -0.664 -0.433 1.765", "H 0.966 0.316 2.845", "H 1.510 0.100 0.758", "H 1.244 2.058 1.172", "H -2.865 2.186 0.208", "H 2.785 1.371 1.348"], "intermediate 2": ["F -2.012 -0.725 -1.475", "Si -0.573 -0.785 -0.580", "O 1.092 -0.943 0.397", "Si 1.964 -2.372 0.602", "O -0.274 -2.363 -0.972", "Si -0.980 -3.534 -1.894", "O 0.150 0.422 -1.441", "Si -0.309 1.405 -2.682", "O -2.505 2.153 0.705", "N 0.478 3.235 0.728", "O -1.357 -0.389 0.817", "O 1.791 1.139 1.644", "O -0.059 -0.185 3.210", "H 1.137 -3.400 1.262", "H 3.082 -1.984 1.494", "H 2.504 -2.850 -0.686", "H -1.067 -3.104 -3.311", "H -0.117 -4.734 -1.793", "H -2.336 -3.856 -1.390", "H -1.520 2.185 -2.328", "H 0.814 2.340 -2.928", "H -0.572 0.619 -3.912", "H -2.155 1.234 0.739", "H 0.682 0.372 2.884", "H -0.517 2.985 0.672", "H 0.547 4.056 1.334", "H 0.770 3.536 -0.204", "H -0.861 -0.362 1.673", "H -2.737 2.288 -0.226", "H 1.435 -0.082 0.863", "H 1.319 1.990 1.273", "H -0.553 0.378 3.824", "H 2.738 1.332 1.701"], "intermediate 3": ["F -1.435 -1.352 1.730", "Si -0.730 -0.759 0.303", "O 0.756 -1.389 0.646", "Si 1.439 -2.151 1.936", "O -1.772 -1.585 -0.682", "Si -3.077 -2.574 -0.499", "O 0.056 -0.185 -1.390", "Si -0.610 -0.451 -2.912", "O 2.343 0.893 -1.161", "N -0.617 2.872 -0.941", "O 2.830 1.276 1.448", "O -1.032 0.805 0.695", "O 0.482 1.719 2.771", "H 1.299 -1.348 3.175", "H 2.877 -2.328 1.628", "H 0.822 -3.484 2.148", "H -2.701 -3.817 0.216", "H -3.550 -2.913 -1.861", "H -4.163 -1.887 0.242", "H -0.598 -1.885 -3.262", "H -1.974 0.110 -2.976", "H 0.279 0.291 -3.838", "H 2.396 1.750 -1.610", "H 0.980 0.274 -1.314", "H 0.400 1.098 3.511", "H -0.784 3.763 -0.468", "H 0.350 2.890 -1.273", "H 2.523 1.081 -0.197", "H 2.004 1.461 1.965", "H -1.212 2.866 -1.773", "H -0.860 1.560 0.025", "H -0.142 1.379 2.083", "H 3.422 2.019 1.637"], "saddle 3": ["F -1.585 -1.376 1.872", "Si -0.889 -0.804 0.478", "O 0.594 -1.457 0.660", "Si 1.548 -2.168 1.796", "O -1.880 -1.520 -0.602", "Si -3.234 -2.458 -0.668", "O 0.053 -0.135 -1.499", "Si -0.710 -0.244 -2.965", "O 2.445 0.859 -1.163", "N -0.441 2.831 -0.728", "O 2.816 1.483 1.445", "O -1.064 0.777 0.778", "O 0.485 1.657 2.869", "H 1.485 -1.423 3.076", "H 2.937 -2.159 1.283", "H 1.113 -3.568 2.023", "H -2.971 -3.782 -0.057", "H -3.580 -2.626 -2.097", "H -4.354 -1.798 0.045", "H -0.839 -1.654 -3.399", "H -2.053 0.375 -2.889", "H 0.110 0.493 -3.960", "H 2.614 1.677 -1.653", "H 0.967 0.276 -1.412", "H -0.154 1.333 2.189", "H 0.525 2.756 -1.054", "H -1.026 2.945 -1.559", "H 2.569 1.095 -0.205", "H 3.402 0.854 1.891", "H -0.512 3.701 -0.196", "H -0.810 1.540 0.119", "H 0.443 1.004 3.583", "H 1.996 1.517 2.000"], "the products' complex": ["F 1.460 1.925 2.642", "Si 0.264 1.341 1.718", "O -0.517 2.665 1.178", "Si -1.944 3.396 0.810", "O -0.708 0.560 2.766", "Si -1.850 -0.575 3.093", "O -0.568 0.352 -1.590", "Si -2.046 -0.339 -1.341", "O 0.841 0.437 0.558", "N 1.821 -0.586 -2.818", "O 1.728 -3.183 -1.720", "O 3.133 0.846 -0.742", "O 1.015 -2.217 0.718", "H -3.030 2.851 1.660", "H -1.796 4.850 1.052", "H -2.270 3.160 -0.617", "H -1.720 -1.717 2.156", "H -1.652 -1.044 4.484", "H -3.200 0.023 2.955", "H -2.635 0.160 -0.070", "H -2.921 0.033 -2.477", "H -1.955 -1.821 -1.259", "H 0.137 -2.530 0.979", "H 0.015 0.415 -0.756", "H 2.462 -0.049 -2.193", "H 0.858 -0.241 -2.640", "H 1.477 -2.871 -0.810", "H 2.316 0.717 -0.183", "H 1.861 -1.595 -2.545", "H 3.835 0.361 -0.283", "H 2.576 -3.639 -1.607", "H 0.935 -1.221 0.684", "H 2.078 -0.462 -3.801"], "saddle 4": ["F 0.763 -0.407 3.003", "Si 0.049 -0.285 1.519", "O 0.283 1.306 1.274", "Si -0.439 2.784 1.215", "O -1.465 -0.740 1.900", "Si -2.549 -0.926 3.126", "O -0.943 -0.118 -0.670", "Si -2.536 0.134 -0.782", "O 1.022 -1.345 0.755", "N 0.943 1.211 -1.961", "O 2.555 -1.037 -2.684", "O 0.218 -2.260 -1.663", "O 3.585 -0.795 -0.164", "H -1.642 2.804 2.079", "H 0.543 3.784 1.696", "H -0.820 3.106 -0.181", "H -3.891 -1.078 2.520", "H -2.218 -2.136 3.916", "H -2.528 0.263 4.011", "H -2.901 0.654 -2.137", "H -3.342 -1.107 -0.578", "H -3.042 1.141 0.197", "H 2.732 -0.996 0.284", "H 0.741 -1.738 -0.113", "H 0.577 1.833 -2.688", "H 1.545 0.481 -2.391", "H 3.187 -1.169 -3.406", "H -0.346 -1.457 -1.476", "H 0.133 0.729 -1.431", "H 0.978 -1.923 -2.181", "H 3.082 -1.014 -1.846", "H 4.208 -1.459 0.169", "H 1.515 1.761 -1.314"]}, "run_times": ["search by a learned potential (OrbMol-v2) plus a model of solvation (33 atoms): 1,193 s on 32 vCPUs (AMD EPYC).", "convergence of saddles, with the descents to their ends, by B3LYP-D4 in C-PCM water, in PySCF, 6 runs (33 atoms): 581 to 1,173 s each on 16 vCPUs (AMD EPYC, Intel Xeon).", "relaxation of the lowest candidates by B3LYP-D4 in C-PCM water, in PySCF, 5 runs (33 atoms): 427 to 818 s each on 16 vCPUs (AMD EPYC, Intel Xeon).", "vibrations by B3LYP-D4 in C-PCM water, in PySCF, 9 runs (33 atoms): 761 to 1,229 s each on 32 vCPUs (AMD EPYC, Intel Xeon).", "search by a learned potential (OrbMol-v2) plus a model of solvation, 3 runs (14 to 17 atoms): 109 to 433 s each on 16 vCPUs (AMD EPYC).", "relaxation of the lowest candidates by B3LYP-D4 in C-PCM water, in PySCF (17 atoms): 213 s on 8 vCPUs (AMD EPYC).", "vibrations by B3LYP-D4 in C-PCM water, in PySCF, 2 runs (14 to 17 atoms): 130 to 227 s each on 16 vCPUs (AMD EPYC).", "relaxation of the lowest candidates by B3LYP-D4 in C-PCM water, in PySCF, 4 runs (3 to 16 atoms): 17 to 327 s each on 4 vCPUs (AMD EPYC).", "vibrations by B3LYP-D4 in C-PCM water, in PySCF, 3 runs (3 to 16 atoms): 7 to 267 s each on 4 vCPUs (AMD EPYC).", "search by a learned potential (OrbMol-v2) plus a model of solvation, 2 runs (3 to 6 atoms): 10 to 18 s each on 4 vCPUs (AMD EPYC).", "def2-TZVPD single points in PySCF, in four functionals in SMD water, and in ωB97M-V also in C-PCM and a vacuum, 9 runs (33 atoms): 918 to 1,165 s each on 8 vCPUs (AMD EPYC, Intel Xeon).", "def2-TZVPD single points in PySCF, in four functionals in SMD water, and in ωB97M-V also in C-PCM and a vacuum, 5 runs (3 to 17 atoms): 18 to 256 s each on 4 vCPUs (AMD EPYC)."]}